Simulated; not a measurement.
{"formula": "Ag2HgSnTeS3", "space_group": "Cm", "property": "orbital make-up of the electronic states", "method": {"name": "r²SCAN+rVV10, with Löwdin's projections of the states", "program": "our DFT code", "known_error": "In our tests on 61 crystals, our DFT code and VASP agreed within 0.05 eV on a centre and 1 point on a share nine times in ten, but another choice of orbitals often changes a share by 10 to 60% of itself, and typically moves a centre by 0.1 eV, or by 0.3 for an early metal's d and 0.7 for a metal's p."}, "notes": ["Our DFT code projects the states on free atoms' orbitals, made orthogonal by Löwdin's method, and our own script averages over energy, so counts and shares are approximate.", "A shell's centre is the mean energy of the middle 80% of its filled states, over all its element's atoms, and its marks are the means around their 10% and 90% points. Its count includes its share of the bonds, so a formally empty shell has one too.", "Energies are from the valence-band top, and states are counted down to −12 eV, or −17 for Hg 5d, Sn 5s, Sn 5p, Te 5s, Te 5p and S 3p. A shell may have gaps between its marks, so its centre is a mean and needn't be a level. Weight in a distant band can pull a mark far out, and the centre too.", "The shares of the highest filled and the lowest empty state are means over any states that are degenerate with them. Those within 0.3 eV can differ, since a flatter band nearby can outweigh that state.", "These states are calculated without spin–orbit coupling, which would split Hg 5d, Sn 5p and Te 5p, and could mix or swap the make-up of the band edges.", "The remaining notes are on the crystal's structure and ground state.", "The ground state's two gaps alone don't show whether spin–orbit coupling has inverted the bands.", "r²SCAN+rVV10 puts Cu's and Ag's filled d levels too high, so such a compound's gap is typically 0.6 to 1.1 eV too narrow, and can close."], "caution": "Some of these results are doubtful; see the notes after them.", "values": {"filled_shells": {"Ag 4d": {"electrons_per_atom": 9.8, "centre_eV": -3.58, "lower_mark_eV": -4.7, "upper_mark_eV": -1.7}, "Hg 5d": {"electrons_per_atom": 10.0, "centre_eV": -7.03, "lower_mark_eV": -7.4, "upper_mark_eV": -5.7}, "Sn 5s": {"electrons_per_atom": 1.2, "centre_eV": -8.82, "lower_mark_eV": -14.0, "upper_mark_eV": -5.0}, "Sn 5p": {"electrons_per_atom": 2.0, "centre_eV": null, "lower_mark_eV": null, "upper_mark_eV": -2.1}, "Te 5s": {"electrons_per_atom": 1.8, "centre_eV": -11.29, "lower_mark_eV": -11.6, "upper_mark_eV": -6.5}, "Te 5p": {"electrons_per_atom": 4.6, "centre_eV": -2.57, "lower_mark_eV": -5.5, "upper_mark_eV": -0.5}, "S 3p": {"electrons_per_atom": 4.8, "centre_eV": -3.35, "lower_mark_eV": -6.3, "upper_mark_eV": -1.0}}, "shares_within_0.3_eV_of_the_valence_band_top_percent": {"Te 5p": 41, "S 3p": 34, "Ag 4d": 20, "Sn 5p": 1, "Hg 5d": 1, "the rest": 3}, "shares_within_0.3_eV_of_the_conduction_band_bottom_percent": {"S 3p": 17, "Te 5p": 14, "Sn 5s": 12, "Ag 4d": 5, "Te 5s": 3, "Sn 5p": 1, "Hg 5d": 1, "the rest": 47}, "shares_of_the_highest_filled_state_percent": {"Te 5p": 44, "S 3p": 34, "Ag 4d": 19, "Hg 5d": 1, "the rest": 1}, "shares_of_the_lowest_empty_state_percent": {"Sn 5s": 14, "Te 5p": 12, "S 3p": 8, "Te 5s": 4, "Ag 4d": 4, "Sn 5p": 1, "the rest": 57}}, "structure": {"cell": {"a": 8.442, "b": 8.134, "c": 7.342, "beta": 124.2}, "sites": [["Ag", "4b", 0, 0.2044, 0], ["Hg", "2a", 0.4563, 0, 0.4686], ["Sn", "2a", 0.9549, 0, 0.4647], ["Te", "2a", 0.3464, 0, 0.7571], ["S", "2a", 0.8304, 0, 0.6904], ["S", "4b", 0.3539, 0.2621, 0.2219]], "relaxed_in": "r²SCAN+rVV10", "starting_structure": "a calculated one from the Open Quantum Materials Database"}, "ground_state": {"method": "r²SCAN+rVV10", "program": "our DFT code", "energy_above_hull_meV_per_atom": 49, "magnetic_order": "none"}, "notes_on_the_results": {"notes": ["Part of Sn 5p lies far down, among the s bands, which pull its lower mark down to −13.4 eV, and can pull its centre too, which comes out at −5.92 eV, so neither is given as a value.", "At the conduction-band bottom the band is so light that few k-points lie near it, so the shares within 0.3 eV of it may be off by 10 points.", "The rest of the states lies in shells that aren't named, such as most elements' outer s, or in no orbital, as between the atoms. At the conduction-band bottom it is so large that the named shells are a poor description. Most metals' empty p shells aren't projected on, so their neighbours' counts and shares take in part of that weight."]}, "run_times": {"this_property": ["Our DFT code, r²SCAN+rVV10 single point with density of states (8 atoms, 6×6×6 k-mesh, 11×11×11 k-mesh for the density of states): 52 s on 16 vCPUs (Intel Xeon)."]}}